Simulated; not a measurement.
{"formula": "Ca2CuN", "space_group": "Cmcm", "property": "band gap", "method": {"name": "HSE06, without phonons or spin–orbit coupling", "program": "dft", "known_error": "In our tests HSE06 closed several narrow gaps, of up to 0.3 eV, and an optical one of 0.75 eV. A zero can also be false where the real crystal has a lower symmetry."}, "notes": ["The calculation keeps the crystal's symmetry, so it could miss a gap that needs orbitals or charges to order, or atoms to pair."], "caution": "The crystal's structure or ground state is in some doubt; see the notes after the results.", "structure": {"cell": {"a": 3.561, "b": 18.052, "c": 4.752}, "sites": [["Ca", "4c", 0, 0.1026, 0.25], ["Ca", "4c", 0, 0.2837, 0.25], ["Cu", "4c", 0, 0.4724, 0.25], ["N", "4c", 0, 0.6912, 0.25]], "relaxed_in": "r²SCAN", "starting_structure": "a calculated one from the Alexandria database"}, "values": {"band_gap_eV": 0.0}, "ground_state": {"method": "r²SCAN", "program": "dft", "energy_above_hull_meV_per_atom": 117, "band_gap_eV": 0.0, "magnetic_order": "none"}, "notes_on_the_results": {"notes": ["The valence and conduction bands overlap, by at least 0.34 eV.", "The remaining notes are on the crystal's structure and ground state.", "The ground state's bands, in r²SCAN, touch or overlap only slightly, and that functional can close a real gap."]}, "run_times": {"this_property": ["HSE06 single point with band energies (8 atoms, 120 k-points, bands at 9 k-points): 24 s on 16 vCPUs (AMD EPYC).", "HSE06 single point (8 atoms, 120 k-points): 17 s on 16 vCPUs (AMD EPYC).", "Together these used 11 vCPU-minutes."]}}